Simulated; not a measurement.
{"formula": "SrCaMgAsP", "space_group": "Cmc2_1", "property": "second-order optical susceptibility", "method": {"name": "r²SCAN perturbation theory to third order, for the electrons at low frequency with the ions held, on the structure from r²SCAN+rVV10", "program": "The DFT code, with our own scripts for the figures over directions", "known_error": "In our tests on CdTe, ZnGeP₂, GaAs and ZnO, whose gaps in r²SCAN are under 1.5 eV, the largest entries were 1.2, 1.2, 1.35 and 3.2 times those measured with infrared light (ZnO's by Zu et al., arXiv:2304.14532), and a smaller entry was far rougher."}, "notes": ["The response has local fields but no excitons, and keeps r²SCAN's own gap, which is about 1.5 eV on its k-mesh, though a mesh can miss the band edges.", "d is half of χ⁽²⁾, in Voigt's notation with x, y and z along a, b and c. Symmetry, and Kleinman's at low frequency, gives the entries that aren't listed, and all change sign in the inverted crystal.", "A powder's d is Kurtz and Perry's root mean square over orientations, which ignores phase matching. The largest d is a size, without its sign.", "The remaining notes are on the crystal's structure and ground state.", "The gap in r²SCAN+rVV10 is typically 20 to 30% too narrow, by our tests."], "values": {"powder_d_pm_per_V": 6.65, "largest_d_with_pump_and_harmonic_polarised_alike_pm_per_V": 9.68, "light_polarised_for_that_d": "along c", "d_pm_per_V": {"d33": -9.67, "d32": 7.73, "d31": -4.96}, "refractive_indices_for_light_polarised": {"along a": 2.712, "along b": 2.686, "along c": 2.728}, "miller_ratio_pm_per_V": 0.026}, "structure": {"cell": {"a": 4.305, "b": 16.632, "c": 7.163}, "sites": [["Sr", "4a", 0, 0.2038, 0], ["Ca", "4a", 0, 0.0328, 0.3295], ["Mg", "4a", 0, 0.4041, 0.1667], ["As", "4a", 0, 0.4405, 0.5368], ["P", "4a", 0, 0.168, 0.5753]], "relaxed_in": "r²SCAN+rVV10", "starting_structure": "a calculated one from the Open Quantum Materials Database"}, "ground_state": {"method": "r²SCAN+rVV10", "program": "dft", "energy_above_hull_meV_per_atom": 1, "magnetic_order": "none"}, "notes_on_the_results": {"notes": ["Miller's ratio is the powder's d over the cube of the mean linear susceptibility. The run bounds its own numerical error at 0.01 pm/V in an entry of d."]}, "run_times": {"this_property": ["r²SCAN DFPT Raman tensors and χ⁽²⁾ with their ground state (10 atoms, 48 k-points, 162-point k-mesh for the density and further k-points of its own for the field's response): 9.5 min on 16 vCPUs (Intel Xeon)."]}}